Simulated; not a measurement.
{"formula": "RbScTiBr6", "space_group": "C2/c", "property": "relaxed structure and formation energy", "method": {"name": "r²SCAN+U+rVV10 (U = 1.4 eV on Ti)", "program": "dft", "known_error": "On oxides and halides with a U in our tests, it missed measured formation enthalpies by 0.03 eV per atom and volumes by 2% on average. Its competing phases and elements may have used any of our builds. Put on one zero, their energies agreed within 0.13 meV per atom in nine of ten, but about one magnetic run in fifty ended in another state."}, "notes": ["A learned potential took the relaxation's first steps, and DFT finished it. No distortion of lower symmetry was looked for, except any that an order of spins or orbitals brings, so the crystal may be unstable against one.", "The hull is built from a list of measured and predicted phases of these elements, in the same method. Most of those were relaxed by a learned potential and then loosely by DFT, which in a few left the potential's cell as it was.", "The energies of the metals with a U, and of O₂, F₂ and Cl₂, each have a shift that is fitted to measured formation enthalpies.", "A label such as Br1 counts that element's sites, in the structure's order.", "The crystal's structure is within 0.1 Å of space group P-31c.", "Our list of phases has no other structure of this formula, so none was compared.", "In our tests on five chlorides and bromides, the gap in r²SCAN with a U was up to 1.5 eV too narrow.", "r²SCAN+U+rVV10 can choose the wrong magnetic order, or give one to a crystal that really has none.", "With a U, an order of the d orbitals can distort a crystal far more than it really does."], "caution": "Some of these results are doubtful; see the notes after them.", "structure": {"cell": {"a": 6.885, "b": 11.958, "c": 15.046, "beta": 90.11}, "sites": [["Rb", "4a", 0, 0, 0], ["Sc", "4e", 0, 0.3346, 0.25], ["Ti", "4e", 0, 0.6666, 0.25], ["Br", "8f", 0.127, 0.497, 0.3547], ["Br", "8f", 0.1777, 0.1847, 0.3523], ["Br", "8f", 0.1865, 0.181, 0.8517]], "relaxed_in": "r²SCAN+U+rVV10 (U = 1.4 eV on Ti)", "before_relaxation": {"source": "a calculated one from the Alexandria database", "space_group": "P-31c", "cell": {"a": 6.853, "c": 15.928}, "sites": [["Rb", "2b", 0, 0, 0], ["Sc", "2c", "1/3", "2/3", 0.25], ["Ti", "2d", "2/3", "1/3", 0.25], ["Br", "12i", 0.0016, 0.3641, 0.6528]]}}, "values": {"formation_energy_eV_per_atom": -1.789, "energy_above_hull_meV_per_atom": 34, "band_gap_eV": 1.48, "gap_is_direct": true, "least_direct_gap_eV": 1.48, "density_g_per_cm3": 3.53, "volume_Å3_per_atom": 34.41, "magnetic_order": "ferromagnetic", "kind_of_order_is_decided_in_this_method": false, "net_moment_μB_per_formula_unit": 2.0, "dimensions_of_bonding": 3, "is_polar": false, "nearest_neighbours_Å": {"Sc–Br": 2.65, "Ti–Br": 2.7, "Rb–Br": 3.36}, "neighbours": {"Rb": "6 Br (2 at 3.36 and 4 at 3.37 Å) [RbBr₆ octahedron, angles 81 to 99°]", "Sc": "6 Br (4 at 2.65 and 2 at 2.66 Å) [ScBr₆ octahedron, angles 85 to 97°]", "Ti": "6 Br (2 at 2.70 and 4 at 2.71 Å) [TiBr₆ octahedron, angles 83 to 97°]", "Br1": "1 Sc at 2.65 Å, 1 Ti at 2.71 Å (Sc–Br–Ti 96°) and 1 Rb at 3.37 Å", "Br2": "1 Sc at 2.66 Å, 1 Ti at 2.71 Å (Sc–Br–Ti 96°) and 1 Rb at 3.37 Å", "Br3": "1 Sc at 2.65 Å, 1 Ti at 2.70 Å (Sc–Br–Ti 96°) and 1 Rb at 3.36 Å"}, "shortest_distances_of_other_pairs_Å": {"Sc–Ti": 3.97}, "lowest_mixture_of_other_formulas": [{"formula": "Rb3Sc2Br9", "space_group": "P6_3/mmc", "share_of_atoms": 0.518, "formation_energy_eV_per_atom": -2.017, "structure_is_from": "the Materials Project"}, {"formula": "TiBr2", "space_group": "P-3m1", "share_of_atoms": 0.333, "formation_energy_eV_per_atom": -1.465, "structure_is_from": "the Materials Project"}, {"formula": "ScBr3", "space_group": "R-3", "share_of_atoms": 0.148, "formation_energy_eV_per_atom": -1.954, "structure_is_by_analogy": true}], "energy_above_that_mixture_meV_per_atom": 34}, "notes_on_the_results": {"notes": ["The lowest orders that were compared lie within 1 meV per magnetic atom of each other, so in this method the crystal would order only below about 10 K, if at all, unless other pairs of spins couple more strongly.", "The crystal's relaxation began in space group P-31c with 18 atoms in the primitive cell, and didn't keep that symmetry.", "Through its 6 Br, Sc shares edges with 3 Ti. Through its 6 Br, Ti shares edges with 3 Sc. That count leaves out Rb.", "The formation energy is relative to bcc Rb, hcp Sc (ferromagnetic in r²SCAN+rVV10, unlike the real metal; the moments lower that metal by about 40 meV per Sc atom), Ti's fitted energy and solid Br₂.", "The magnetic order is undecided, since the lowest states are too close to rank with confidence.", "Occupations of the d shells' natural orbitals, out of 1 for each spin, with U = 1.4 eV on Ti: Ti, majority 0.99, 0.97, 0.14 × 2, 0.05 and minority 0.13, 0.12, 0.04, 0.03 × 2.", "The electrons with a U may settle in several states, and this is the lowest that a search found in this cell. The orbitals with a U have less symmetry than the starting structure, and the atoms were free to follow.", "The band gap is direct, at Γ. Both edges of the gap belong to the majority spin. The conduction bands are as low at a point near k = (0.08, 0.98, −0.5), to within 0.01 eV. Here k is in the reciprocal axes of the conventional cell."]}, "run_times": {"relaxation_and_ground_state": ["The learned potential PET-MAD, first guess at the structure, which DFT may not use (18 atoms): 8 s on 4 vCPUs (AMD EPYC).", "r²SCAN+U+rVV10 single point (18 atoms, 32 k-points, spin-polarised): 36 s on 16 vCPUs (Intel Xeon).", "r²SCAN+U+rVV10 search for the lowest filling of the orbitals, 3 runs (18 atoms, 9 k-points, spin-polarised, light settings): 65 s to 7.6 min each on 4 vCPUs (Intel Xeon), summing to 15 min.", "r²SCAN+U+rVV10 single point, 19 runs (spin-polarised): from 10 s (18 atoms, 16 k-points) to 79 s (36 atoms, 12 k-points, light settings) on 16 vCPUs (Intel Xeon), summing to 8.6 min.", "r²SCAN+U+rVV10 single point, 3 runs (18 atoms, light settings): from 21 s to 33 s (both of those: 12 k-points, spin-polarised) on 4 vCPUs (Intel Xeon), summing to 78 s.", "r²SCAN+U+rVV10 relaxation, 5 runs (18 atoms, spin-polarised): from 33 s (75 k-points, 2 steps) to 55 s (16 k-points, 6 steps) on 16 vCPUs (Intel Xeon), summing to 3.9 min.", "r²SCAN+U+rVV10 single point with band energies, 2 runs (18 atoms, 75 k-points, spin-polarised): 33 s (bands at 22 k-points) and 2.3 min (bands at 57 k-points) on 16 vCPUs (Intel Xeon).", "Together these used 5.3 vCPU-hours."]}}